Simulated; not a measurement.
{"formula": "NdCoGe2", "space_group": "Cmcm", "property": "orbital make-up of the electronic states", "method": {"name": "r²SCAN, with Löwdin's projections of the states", "program": "our DFT code", "known_error": "In our tests on 61 crystals, our DFT code and VASP agreed within 0.05 eV on a centre and 1 point on a share nine times in ten, but another choice of orbitals often changes a share by 10 to 60% of itself, and typically moves a centre by 0.1 eV, or by 0.3 for an early metal's d and 0.7 for a metal's p."}, "notes": ["Our DFT code projects the states on free atoms' orbitals, made orthogonal by Löwdin's method, and our own script averages over energy, so counts and shares are approximate.", "A shell's centre is the mean energy of the middle 80% of its filled states, over all its element's atoms, and its marks are the means around their 10% and 90% points. Its count includes its share of the bonds, so a formally empty shell has one too.", "Energies are from the Fermi level, and states are counted down to −12 eV, or −17 for Nd 5d, Ge 4s and Ge 4p. A shell may have gaps between its marks, so its centre is a mean and needn't be a level. Weight in a distant band can pull a mark far out, and the centre too.", "Densities of states are of both spins, and are converged to about 5%, except beside narrow peaks and in dips. Those at the Fermi level are averaged over about 0.1 eV, so beside a steep edge they take in its tail.", "The rest of the states lies in shells that aren't named, such as most elements' outer s, or in no orbital, as between the atoms. Most metals' empty p shells aren't projected on, so their neighbours' counts and shares take in part of that weight.", "The d shell of Nd is wide enough to take in part of the neighbours' states, so its weight in the filled states and at the Fermi level can be too high.", "The remaining notes are on the crystal's structure and ground state.", "Nd is calculated as trivalent, with its 4f electrons held in the core, so their moment and levels are left out. Its PAW file is pslibrary's, regenerated with an added f projector that was set by agreement with VASP."], "caution": "The crystal's structure or ground state is in some doubt; see the notes after the results.", "values": {"filled_shells": {"Nd 5d": {"electrons_per_atom": 2.3, "centre_eV": -2.64, "lower_mark_eV": -8.3, "upper_mark_eV": -0.4}, "Co 3d": {"electrons_per_atom": 8.0, "centre_eV": -1.59, "lower_mark_eV": -3.3, "upper_mark_eV": -0.5}, "Ge 4s": {"electrons_per_atom": 1.4, "centre_eV": -8.91, "lower_mark_eV": -10.8, "upper_mark_eV": -4.8}, "Ge 4p": {"electrons_per_atom": 2.8, "centre_eV": -3.14, "lower_mark_eV": -6.7, "upper_mark_eV": -0.9}}, "states_at_the_fermi_level_per_eV_per_atom": 0.39, "mean_states_per_eV_per_atom_in_ranges_from_the_fermi_level": {"−1.5 to 0 eV": 1.08, "−0.3 to 0 eV": 0.53, "0 to 0.3 eV": 0.39, "0 to 1.5 eV": 0.36}, "shares_at_the_fermi_level_percent": {"Co 3d": 43, "Nd 5d": 25, "Ge 4p": 23, "Ge 4s": 4, "the rest": 5}, "states_at_the_fermi_level_per_eV_per_atom_of_its_element": {"Nd 5d": 0.39, "Co 3d": 0.68, "Ge 4s": 0.028, "Ge 4p": 0.18}}, "structure": {"cell": {"a": 4.244, "b": 16.642, "c": 4.19}, "sites": [["Nd", "4c", 0, 0.1091, 0.25], ["Co", "4c", 0, 0.3178, 0.25], ["Ge", "4c", 0, 0.4548, 0.25], ["Ge", "4c", 0, 0.7499, 0.25]], "relaxed_in": "r²SCAN", "starting_structure": "a calculated one from the Materials Project"}, "ground_state": {"method": "r²SCAN", "program": "our DFT code", "energy_above_hull_meV_per_atom": 0, "magnetic_order_without_4f_moments": "antiferromagnetic"}, "notes_on_the_results": {"notes": ["Within 1.5 eV of the Fermi level the density of states, per eV and atom and averaged over about 0.1 eV, is highest (1.52) at −1.35 eV. It stays above half of that from −1.83 to −0.33 eV, which reaches beyond those 1.5 eV. Within 1.5 eV of the Fermi level it is lowest (0.25) at +1.40 eV.", "The remaining notes are on the crystal's structure and ground state.", "Only some starts reach its moments, and DFT often gives such a metal moments that the real one lacks, so this one's may not be real."]}, "run_times": {"this_property": ["Our DFT code, r²SCAN single point with density of states (16 atoms, 180 k-points, 968-point k-mesh for the density of states, spin-polarised): 4.9 min on 16 vCPUs (AMD EPYC)."]}}